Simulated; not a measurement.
{"formula": "LaAlO3", "space_group": "I4/mcm", "property": "electric field gradients and quadrupole couplings", "method": {"name": "r²SCAN", "program": "dft", "known_error": "In our tests on 74 crystals, 83 quadrupole couplings of various elements lay typically 10% from the measured ones, and within 25% four times in five, though small ones can be far off."}, "notes": ["The gradients are for atoms at rest. Vzz is the tensor's principal value of largest size. A coupling is the size of eQVzz/h, for the isotope's tabulated quadrupole moment Q (Stone, IAEA, INDC(NDS)-0833, 2021). A site's number counts its element's sites in the structure's order.", "The remaining notes are on the crystal's structure and ground state.", "A measured crystal that otherwise matches it is reported with a distortion to a lower symmetry, which the calculated one lacks.", "The gap in r²SCAN is typically 20 to 30% too narrow, by our tests."], "values": {"sites": {"La": {"Vzz_1e21_V_per_m2": -4.43, "asymmetry": 0.0, "isotope": "139La", "quadrupole_coupling_size_MHz": 22.1, "highest_NQR_line_MHz": 4.73}, "Al": {"Vzz_1e21_V_per_m2": 0.0}, "O1": {"Vzz_1e21_V_per_m2": 2.08, "asymmetry": 0.0, "isotope": "17O", "quadrupole_coupling_size_MHz": 1.29, "highest_NQR_line_MHz": 0.386}, "O2": {"Vzz_1e21_V_per_m2": 2.21, "asymmetry": 0.11, "isotope": "17O", "quadrupole_coupling_size_MHz": 1.37, "highest_NQR_line_MHz": 0.409}}}, "structure": {"cell": {"a": 5.353, "c": 7.608}, "sites": [["La", "4b", 0, 0.5, 0.25], ["Al", "4c", 0, 0, 0], ["O", "4a", 0, 0, 0.25], ["O", "8h", 0.225, 0.725, 0]], "relaxed_in": "r²SCAN", "starting_structure": "a calculated one from the Materials Project"}, "measured": ["The measured quadrupole coupling of its La atoms is 7.1 ± 0.4 MHz, for ¹³⁹La, by nuclear magnetic resonance, on a powder, for the crystal whose published structure has space group R-3c (Spencer Noakes, thesis, 2013)."], "ground_state": {"method": "r²SCAN", "program": "dft", "energy_above_hull_meV_per_atom": 0, "magnetic_order": "none"}, "notes_on_the_results": {"notes": ["At Al, Vzz is under 0.005 in size, and is counted as zero."]}, "run_times": {"this_property": ["r²SCAN single point with electric field gradients (10 atoms, 7×7×7 k-mesh): 9 s on 4 vCPUs (Intel Xeon)."]}}